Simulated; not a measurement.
{"formula": "YVGe", "space_group": "P4/nmm", "property": "optical response and colour of a metal", "method": {"name": "r²SCAN", "program": "dft", "known_error": "In our tests on 21 metals, its reflectance near 633 nm missed the measured one by 4 percentage points in the median, but by 19 to 28 in copper, TiN and AuAl₂, and in an earlier test by 38 in VN."}, "notes": ["The spectrum is that of independent particles, without local fields or spin–orbit coupling. The free electrons' damping isn't calculated, but taken as 0.1 eV. The transitions between bands are smeared by 0.1 eV, and their lifetimes, which would smooth peaks and dips, are left out.", "A reflectance is a flat surface's at normal incidence, and the colour is that of its mirror reflection in daylight. They and ε are means over polarisations. The film is free-standing and has that mean ε, and the sunlight is AM1.5G. The sphere is far smaller than the wavelength, and a value for a range is a mean over photon energy. The dip is the lowest clear local minimum from 390 to 750 nm, and its place is only rough.", "These are the figures of the magnetic order that is given, and can change much with that order. The plasma energy and colour can be far off if the moments are false.", "The lowest plasmon is taken as the first energy at which ε₁ rises through zero with an ε₂ under 2, or under 5 if that zero is sharp. The strongest peak of energy loss can lie far higher. Over 8 eV ε₁ often grazes zero, so the plasmon can be many eV wide, and another zero could have counted. Its energy hasn't been tested against measurement.", "The remaining notes are on the crystal's structure and ground state.", "r²SCAN can give a metal moments that are too large, or that the real one lacks, and can choose the wrong order."], "structure": {"origin_choice": 2, "cell": {"a": 3.885, "c": 7.727}, "sites": [["Y", "2c", 0.25, 0.25, 0.3476], ["V", "2a", 0.75, 0.25, 0], ["Ge", "2c", 0.25, 0.25, 0.7765]], "relaxed_in": "r²SCAN", "starting_structure": "a calculated one from the Alexandria database"}, "values": {"unscreened_plasma_energy_of_free_electrons_eV": 3.08, "least_unscreened_plasma_energy_over_polarisations_eV": 1.75, "polarisation_of_plasmon_and_onset": "across c", "lowest_plasmon_eV": 16.18, "interband_onset_eV": null, "reflectance_percent": {"450 nm": 46, "550 nm": 47, "633 nm": 51, "650 nm": 51}, "permittivity_at_633_nm": {"ε1": 5.5, "ε2": 21}, "dip_in_reflectance": {"wavelength_nm": 400, "reflectance_percent": 38}, "interband_ε2": {"0.5 eV": 16, "0.75 eV": 18, "1 eV": 21, "1.25 eV": 23, "1.5 eV": 21, "2 eV": 21, "3 eV": 10, "5 eV": 9.1}, "colour_CIELAB": {"L*": 75, "a*": -2, "b*": 2, "C*": 3}, "sunlight_absorbed_by_an_opaque_piece_percent": 50, "daylight_through_a_10_nm_film_percent": 24, "width_of_hyperbolic_range_eV": 0.0, "absorption_of_a_small_sphere_in_water_um2_per_um3": {"400 to 700 nm": 16, "700 to 1350 nm": 5.0}, "mean_interband_ε2_from_800_to_2500_nm": 20}, "ground_state": {"method": "r²SCAN", "program": "dft", "energy_above_hull_meV_per_atom": 69, "magnetic_order": "ferromagnetic"}, "notes_on_the_results": {"notes": ["The free electrons' plasma energy is 3.08 eV (3.6 across c and 1.8 along c). The plasmon is given for light polarised across c, where the crystal conducts best. That polarisation's ε₁ first rises through zero at 0.67 eV, but with an ε₂ of 19 that is too damped to count as a plasmon. The lowest zero that is sharp, or has little loss, is the plasmon at 16.18 eV.", "Up to 8 eV, the mean ε₂ of the transitions between bands has local peaks of 23 at 1.3 eV and 8.5 at 7.2 eV. For light polarised across c, the ε₂ of the transitions between bands is already over 1 at 0.3 eV, the lowest energy that is looked at, so no onset is given. A clear window, in which it stays under 1 just above the plasmon, is looked for only where the plasmon lies under 5 eV.", "At 633 nm, by axis, ε is 7.9 + 26i across c and 0.69 + 12i along c. Depending on the polarisation, it reflects 54% across c and 43% along c, a contrast of 11 points.", "The absorption of a small sphere of it in water has no strong, clear peak between 0.5 and 5 eV, but rises to 52 μm² per μm³ by 5 eV. The sphere's plasmon needs ε₁ near −3.5 and a small ε₂.", "From 3.97 eV to 5.17 eV, ε₁ is negative for one polarisation and positive for another, and that is the widest of several such stretches. But to count as hyperbolic it has to be larger in size than ε₂ in both, and no such range is 0.05 eV wide. Within that stretch it comes nearest at 4.48 eV, where ε is −1.8 + 8.3i across c and 3.5 + 7.7i along c."]}, "run_times": {"this_property": ["r²SCAN single point with independent-particle optics (6 atoms, 784 k-points, 196-point k-mesh for the optics, 95 bands, k·p interpolation between the k-points, spin-polarised): 72 s on 4 vCPUs (AMD EPYC)."]}}